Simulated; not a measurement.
{"property": "hyperfine couplings of a paramagnetic defect, as ESR and ENDOR would see them", "host": "β-Ga₂O₃", "formula": "Ga2O3", "defect": "C on a site of O next to Zn on a site of Ga", "symbol": "C_O–Zn_Ga", "charge": 0, "spin_S": "1/2", "lies_on": "site 1 of Ga's 2 kinds (4 O at a mean 1.84 Å in the crystal) and site 3 of O's 3 kinds (3 Ga at a mean 1.87 Å in the crystal)", "method": "Every coupling is calculated by DFT, and not measured, in the plane-wave PAW program VASP 6.6.1 (a patched build), with the tensors as in Szász, Hornos, Marsman and Gali (Phys. Rev. B 88, 075202). Each is under its method's name: the screened hybrid HSE06; DD-PBE0, an unscreened hybrid with a share of 1/ε∞ = 0.265 of exact exchange (with ε∞ from r²SCAN in our DFT code); the meta-GGA r²SCAN; or the GGA PBEsol. With less exact exchange a trapped carrier tends to spread further. The cell has 170 sites, on r²SCAN's lattice from our DFT code, with the Γ point alone, a cutoff of 405 eV and the PAW files C, Ga_d_GW, O and Zn_GW. The starting structure and the spin came from an earlier search over sites, shapes and spins, in r²SCAN and HSE06 in our DFT code. HSE06 relaxed it at that spin, aiming at forces under 0.05 eV/Å. Each method was then made self-consistent at that one structure and spin, from HSE06's orbitals. The contact term includes VASP's perturbative term for the core's polarisation at C and O, which VASP finds with a GGA's potential in every method. It leaves out the frozen core's polarisation at Ga and Zn. The calculation is scalar-relativistic, with no spin–orbit coupling, and so has no g shift and no orbital term. It has no vibrations either. Nuclear spins, moments and abundances are from EasySpin's table, after Stone (IAEA INDC(NDS)-0658 and 0650). For Zn the quadrupole moment is from Stone's later table (INDC(NDS)-0833).", "lab_check": "For nuclei other than transition-metal guests' own, the method passed its check against 73 measured couplings of 45 centres: HSE06's median error in a coupling's size was 7%, with 65 within 30%. DD-PBE0's was 7%, r²SCAN's 10% and PBEsol's 19%. HSE06's median error in 16 measured quadrupole couplings' sizes was 8%, and 58 of 71 centres had the point group of their source's model. Signs weren't checked, and many of the measured values were read from abstracts or from others' tables. Another 8 measured centres have no finished calculation.", "known_error": "In tests in HSE06 on a few centres, the largest coupling of the atom with the most spin changed by up to 7% in a cell twice as large (5 centres, in SiC, AlN, Si₃N₄ and HfO₂), by up to 3% with a higher cutoff and finer grids (9 centres), and by under 1% when relaxed further (10). In the first two of those tests, weaker couplings changed by up to 11% and 6%. All of those were at the Γ point. For five more centres in smaller cells of InGaZnO₄, In₂O₃ and ZnO, three of them at a mean-value point, the higher cutoff and finer grids changed none by over 4%. In narrower gaps the spin reaches further, and the errors are larger: for Se⁺ in Si, in PBEsol, 512 sites on a mesh changed the nearest Si's coupling by about 20%, and a weaker one by over a factor of two. Each PAW file was tested on a few small radicals or free ions, against all-electron X2C in PySCF in the same functional, with the coupling's operator by our own code. Each isotope below has VASP's error in a for the worst test with s-like spin, and for the worst with pure p or d spin, whose a comes from polarisation alone, where there was such a test. Those errors are percentages of the all-electron HSE06 value, and a positive one lies on the side away from zero. With p or d spin, much of r²SCAN's and PBEsol's difference from HSE06 in a is this error in the core's treatment, so b and the atoms' spins compare the functionals more fairly. The field gradients weren't tested in that way. Quadrupole couplings of B, Zn, Ga, Ge and In may be somewhat off. Searching 61 defects again, with three times the random moves, found a lower state at 7 of their 183 stable charges (4%).", "definitions": "Couplings are for H = S·A·I, with the state's whole spin S, and include the sign of the isotope's magnetic moment. The isotropic part a is the contact term. The axial part b is half of the dipolar principal value of largest size, so an axial tensor has a + 2b along its axis and a − b across it. At g = 2, 28.0 MHz splits a line by 1 mT. Vzz is the electric field gradient's principal value of largest size, and η is |Vxx − Vyy|/|Vzz|. In the methods other than HSE06, b and Vzz are from the principal values whose axes lie nearest to HSE06's. An atom's spin is the net spin, in electrons, of all the space that is nearer to it than to any other atom, so a vacancy's is shared among its neighbours. The parts by angular momentum are those within its PAW sphere, which misses much of a diffuse orbital and can take in some of a neighbour's. Places are in Å from the defect's middle. They and the axes are in the Cartesian frame of the primitive cell below. A small v is a vacancy.", "structure_in_HSE06": {"in_words": "One C lies 0.73 Å from a 3-fold site of O, with 1 O at 1.46 Å, 2 Ga at 1.99 to 2.00 Å and 1 Zn at 2.15 Å. One Zn lies on a 4-fold site of Ga, with 3 O at 1.88 to 1.95 Å and 1 C at 2.15 Å. Those two atoms are 2.15 Å apart.", "atoms_as_element_x_y_z_spin": ["C 0.52 0.79 0.51 0.65", "Zn -0.52 -0.79 -0.51 0.11", "O 0.18 0.74 1.92 0.06", "O -0.95 -0.78 -2.34 0.01", "O 0.57 -2.35 -0.20 0.02", "O -1.92 -0.77 0.86 0.03", "Ga -0.52 2.20 -0.45 0.02", "Ga 2.47 0.67 0.10 0.00", "O 2.34 2.38 1.57 0.03"]}, "spin_on_all_atoms_by_element": {"HSE06": {"C": 0.65, "Ga": 0.04, "O": 0.2, "Zn": 0.1}, "DD-PBE0": {"C": 0.66, "Ga": 0.04, "O": 0.2, "Zn": 0.1}, "r²SCAN": {"C": 0.64, "Ga": 0.04, "O": 0.22, "Zn": 0.11}, "PBEsol": {"C": 0.58, "Ga": 0.05, "O": 0.26, "Zn": 0.11}}, "isotopes": {"¹³C": {"I": "1/2", "γ/2π_MHz/T": 10.708, "natural_abundance_percent": 1.07, "tests_on_radicals": {"with s-like spin": {"all_electron_a_in_HSE06_MHz": 288, "VASP's_error_percent": {"HSE06": 1, "r²SCAN": 9, "PBEsol": 5}}, "with pure p spin": {"all_electron_a_in_HSE06_MHz": 83.2, "VASP's_error_percent": {"HSE06": 5, "r²SCAN": 40, "PBEsol": 19}}, "VASP's_error_in_b_in_HSE06_percent": 3}}, "⁶⁷Zn": {"I": "5/2", "γ/2π_MHz/T": 2.669, "Q_barn": 0.122, "natural_abundance_percent": 4.1, "tests_on_radicals": {"with s-like spin": {"all_electron_a_in_HSE06_MHz": 577, "VASP's_error_percent": {"HSE06": -2, "r²SCAN": -1, "PBEsol": 0}}, "VASP's_error_in_b_in_HSE06_percent": 3}}, "⁶⁹Ga": {"I": "3/2", "γ/2π_MHz/T": 10.248, "Q_barn": 0.171, "natural_abundance_percent": 60.108, "tests_on_radicals": {"with s-like spin": {"all_electron_a_in_HSE06_MHz": 1783, "VASP's_error_percent": {"HSE06": -1, "r²SCAN": -3, "PBEsol": 0}}, "with pure p spin": {"all_electron_a_in_HSE06_MHz": -310, "VASP's_error_percent": {"HSE06": 22, "r²SCAN": 31, "PBEsol": 5}}, "VASP's_error_in_b_in_HSE06_percent": -2}}, "¹⁷O": {"I": "5/2", "γ/2π_MHz/T": -5.774, "Q_barn": -0.0256, "natural_abundance_percent": 0.038, "tests_on_radicals": {"with s-like spin": {"all_electron_a_in_HSE06_MHz": -275, "VASP's_error_percent": {"HSE06": 3, "r²SCAN": 15, "PBEsol": 6}}, "with pure p spin": {"all_electron_a_in_HSE06_MHz": -58.8, "VASP's_error_percent": {"HSE06": 5, "r²SCAN": 69, "PBEsol": 19}}, "VASP's_error_in_b_in_HSE06_percent": 2}}}, "about_the_shells": "No symmetry was imposed on the runs. The approximate point group has those of the crystal's operations that keep the nearby atoms within 0.07 Å (0.2 Å in a flexible network, if its bonds match), and the main spins and their couplings within 15%, in HSE06 or on a mesh if one was run. Spins and tensors are averaged over it, since the supercell and its k-point often have less symmetry than the defect. Where they split like nuclei by more than that, the group found is too low. A shell is the nuclei of one element that lie about as far from the defect's middle and whose principal values match within about 5% of the largest, by symmetry or by chance. Its values are their mean, and its place, neighbours and axis are those of one of them. Only the defect's own atoms, those with the most spin and the most strongly coupled are given, and none that lies nearly as close to the defect's image in the next cell. The values are for one frozen structure, whose spin can be gathered on fewer atoms than ESR finds. A real centre that hops or tunnels between like distortions shows their average, and one on another of the host's sites may differ.", "approximate_point_group": "C1", "shells": [{"nucleus": "¹³C", "count": 1, "role": "the defect's own and the one with the most spin in HSE06", "place_Å": "0.52 0.79 0.51", "neighbours": "1 O at 1.46 Å, 2 Ga at 1.99 to 2.00 Å and 1 Zn at 2.15 Å", "spin_on_each_atom": {"HSE06": 0.651, "DD-PBE0": 0.655, "r²SCAN": 0.637, "PBEsol": 0.579}, "spin_in_its_sphere_in_HSE06": {"s": 0.023, "p": 0.354}, "isotropic_a_MHz": {"HSE06": 79.2, "DD-PBE0": 80.1, "r²SCAN": 145, "PBEsol": 62.8}, "core's_part_of_a_in_HSE06_MHz": -75.3, "axial_b_MHz": {"HSE06": 65.6, "DD-PBE0": 65.9, "r²SCAN": 66.7, "PBEsol": 57.9}, "principal_values_in_HSE06_MHz": [210, 16.2, 11.0], "axis_of_b_in_HSE06": "0.39 0.91 0.14"}, {"nucleus": "⁶⁷Zn", "count": 1, "role": "the defect's own", "place_Å": "-0.52 -0.79 -0.51", "from_the_nearest_atom_with_the_most_spin_Å": 2.15, "neighbours": "3 O at 1.88 to 1.95 Å and 1 C at 2.15 Å", "spin_on_each_atom": {"HSE06": 0.105, "DD-PBE0": 0.105, "r²SCAN": 0.106, "PBEsol": 0.113}, "spin_in_its_sphere_in_HSE06": {"s": 0.019, "p": 0.047, "d": 0.026}, "isotropic_a_MHz": {"HSE06": 73.2, "DD-PBE0": 73.4, "r²SCAN": 67.6, "PBEsol": 74.5}, "axial_b_MHz": {"HSE06": 11.5, "DD-PBE0": 11.5, "r²SCAN": 12.0, "PBEsol": 12.4}, "principal_values_in_HSE06_MHz": [96.3, 62.5, 60.9], "axis_of_b_in_HSE06": "0.54 0.75 0.39", "quadrupole_coupling_eQVzz/h_MHz": {"HSE06": 25.2, "DD-PBE0": 25.3, "r²SCAN": 25.5, "PBEsol": 25.6}, "η_in_HSE06": 0.44}, {"nucleus": "⁶⁹Ga", "count": 1, "place_Å": "1.00 2.34 2.79", "from_the_nearest_atom_with_the_most_spin_Å": 2.8, "neighbours": "4 O at 1.80 to 2.00 Å", "spin_on_each_atom": {"HSE06": 0.012, "DD-PBE0": 0.012, "r²SCAN": 0.013, "PBEsol": 0.015}, "spin_in_its_sphere_in_HSE06": {"s": 0.004, "p": 0.009, "d": 0.001}, "isotropic_a_MHz": {"HSE06": 79.8, "DD-PBE0": 78.6, "r²SCAN": 95.2, "PBEsol": 103}, "axial_b_MHz": {"HSE06": 6.04, "DD-PBE0": 5.99, "r²SCAN": 6.32, "PBEsol": 7.23}, "principal_values_in_HSE06_MHz": [91.9, 74.2, 73.2], "axis_of_b_in_HSE06": "0.44 0.85 0.29", "quadrupole_coupling_eQVzz/h_MHz": {"HSE06": 49.9, "DD-PBE0": 50.0, "r²SCAN": 48.1, "PBEsol": 48.0}, "η_in_HSE06": 0.49}, {"nucleus": "⁶⁹Ga", "count": 1, "place_Å": "2.47 0.67 0.10", "from_the_nearest_atom_with_the_most_spin_Å": 2.0, "neighbours": "4 O at 1.92 to 2.18 Å and 1 C at 2.00 Å", "spin_on_each_atom": {"HSE06": 0.003, "DD-PBE0": 0.003, "r²SCAN": 0.001, "PBEsol": 0.005}, "spin_in_its_sphere_in_HSE06": {"s": -0.004, "p": -0.001, "d": 0.005}, "isotropic_a_MHz": {"HSE06": -74.7, "DD-PBE0": -76.0, "r²SCAN": -90.3, "PBEsol": -60.9}, "axial_b_MHz": {"HSE06": 4.82, "DD-PBE0": 4.86, "r²SCAN": 4.42, "PBEsol": 4.48}, "principal_values_in_HSE06_MHz": [-80.4, -78.7, -65.1], "axis_of_b_in_HSE06": "0.69 -0.66 -0.32", "quadrupole_coupling_eQVzz/h_MHz": {"HSE06": -41.8, "DD-PBE0": -42.1, "r²SCAN": -41.2, "PBEsol": -39.7}, "η_in_HSE06": 0.52}, {"nucleus": "¹⁷O", "count": 1, "place_Å": "0.18 0.74 1.92", "from_the_nearest_atom_with_the_most_spin_Å": 1.46, "neighbours": "1 C at 1.46 Å and 2 Ga at 2.00 Å", "spin_on_each_atom": {"HSE06": 0.061, "DD-PBE0": 0.061, "r²SCAN": 0.061, "PBEsol": 0.061}, "spin_in_its_sphere_in_HSE06": {"s": 0.001, "p": 0.038}, "isotropic_a_MHz": {"HSE06": -8.27, "DD-PBE0": -8.33, "r²SCAN": -19.0, "PBEsol": -3.81}, "core's_part_of_a_in_HSE06_MHz": 7.28, "axial_b_MHz": {"HSE06": -11.0, "DD-PBE0": -11.0, "r²SCAN": -9.98, "PBEsol": -10.4}, "principal_values_in_HSE06_MHz": [-30.2, 3.62, 1.83], "axis_of_b_in_HSE06": "0.36 0.92 0.12", "quadrupole_coupling_eQVzz/h_MHz": {"HSE06": -7.02, "DD-PBE0": -7.05, "r²SCAN": -7.0, "PBEsol": -6.5}, "η_in_HSE06": 0.57}, {"nucleus": "⁶⁹Ga", "count": 1, "place_Å": "-0.52 2.20 -0.45", "from_the_nearest_atom_with_the_most_spin_Å": 1.99, "neighbours": "3 O at 1.84 to 1.88 Å and 1 C at 1.99 Å", "spin_on_each_atom": {"HSE06": 0.02, "DD-PBE0": 0.02, "r²SCAN": 0.017, "PBEsol": 0.021}, "spin_in_its_sphere_in_HSE06": {"p": 0.007, "d": 0.012}, "isotropic_a_MHz": {"HSE06": -16.0, "DD-PBE0": -16.5, "r²SCAN": -29.0, "PBEsol": -8.14}, "axial_b_MHz": {"HSE06": 11.8, "DD-PBE0": 11.9, "r²SCAN": 11.2, "PBEsol": 10.7}, "principal_values_in_HSE06_MHz": [-29.2, -26.4, 7.74], "axis_of_b_in_HSE06": "0.79 -0.25 0.56", "quadrupole_coupling_eQVzz/h_MHz": {"HSE06": -33.2, "DD-PBE0": -33.3, "r²SCAN": -32.2, "PBEsol": -31.4}, "η_in_HSE06": 0.21}, {"nucleus": "¹⁷O", "count": 1, "place_Å": "-1.92 -0.77 0.86", "from_the_nearest_atom_with_the_most_spin_Å": 2.92, "neighbours": "1 Zn at 1.95 Å and 3 Ga at 1.97 to 2.02 Å", "spin_on_each_atom": {"HSE06": 0.032, "DD-PBE0": 0.032, "r²SCAN": 0.036, "PBEsol": 0.041}, "spin_in_its_sphere_in_HSE06": {"s": 0.002, "p": 0.027}, "isotropic_a_MHz": {"HSE06": -13.9, "DD-PBE0": -14.0, "r²SCAN": -15.5, "PBEsol": -12.7}, "core's_part_of_a_in_HSE06_MHz": 4.5, "axial_b_MHz": {"HSE06": -5.65, "DD-PBE0": -5.59, "r²SCAN": -6.24, "PBEsol": -6.78}, "principal_values_in_HSE06_MHz": [-25.2, -8.33, -8.1], "axis_of_b_in_HSE06": "0.79 0.30 -0.53", "quadrupole_coupling_eQVzz/h_MHz": {"HSE06": -0.55, "DD-PBE0": -0.56, "r²SCAN": -0.54, "PBEsol": -0.5}, "η_in_HSE06": 0.36}, {"nucleus": "⁶⁹Ga", "count": 1, "place_Å": "1.01 -0.87 2.77", "from_the_nearest_atom_with_the_most_spin_Å": 2.85, "neighbours": "4 O at 1.81 to 2.00 Å", "spin_on_each_atom": {"HSE06": 0.003, "DD-PBE0": 0.003, "r²SCAN": 0.003, "PBEsol": 0.004}, "spin_in_its_sphere_in_HSE06": {"s": 0.001, "p": 0.001, "d": 0.001}, "isotropic_a_MHz": {"HSE06": 20.8, "DD-PBE0": 20.6, "r²SCAN": 24.1, "PBEsol": 25.2}, "axial_b_MHz": {"HSE06": 1.51, "DD-PBE0": 1.5, "r²SCAN": 1.55, "PBEsol": 1.7}, "principal_values_in_HSE06_MHz": [23.8, 19.4, 19.1], "axis_of_b_in_HSE06": "-0.59 0.67 -0.46", "quadrupole_coupling_eQVzz/h_MHz": {"HSE06": 45.6, "DD-PBE0": 45.8, "r²SCAN": 43.9, "PBEsol": 43.6}, "η_in_HSE06": 0.52}], "agreement_between_methods": {"about": "Each is against HSE06. The overlap is 1 − Σ|s − s′|/Σ(|s| + |s′|) over all atoms, and is 1 where their spins are the same. The counts and the mean are over the shells above that have a principal value of 5 MHz or more in HSE06, and the mean is of the changes' sizes, in the principal value whose axis lies nearest to that of HSE06's largest. DD-PBE0 has nearly HSE06's share of exact exchange in this host, so their agreement is little test.", "DD-PBE0": {"overlap_of_the_atoms'_spins": 1.0, "shells_with_the_same_sign_of_a": "8 of 8", "same_strongest_shell": true, "mean_change_in_the_largest_principal_value_percent": 1}, "r²SCAN": {"overlap_of_the_atoms'_spins": 0.98, "shells_with_the_same_sign_of_a": "8 of 8", "same_strongest_shell": true, "mean_change_in_the_largest_principal_value_percent": 21}, "PBEsol": {"overlap_of_the_atoms'_spins": 0.93, "shells_with_the_same_sign_of_a": "8 of 8", "same_strongest_shell": true, "mean_change_in_the_largest_principal_value_percent": 17}}, "host_crystal": {"space_group": "C2/m", "primitive_cell_Å": ["0.0000 3.0398 0.0000", "-1.3888 0.0000 5.6410", "6.1283 -1.5199 0.0022"], "supercell_matrix": [[-2, -2, -1], [-4, 1, 0], [1, -1, -2]], "nearest_image_Å": 12.6}, "run_times": ["a rough start in PBEsol or PBEsol+U, an HSE06 relaxation, and the couplings in HSE06 and then in the three other methods, in VASP (170 atoms): 6,446 s on 32 vCPUs (Intel Xeon)."]}